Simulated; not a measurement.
{"formula": "Cu6ZnAl5", "space_group": "Immm", "property": "plasma frequency and Fermi velocity", "method": {"name": "r²SCAN", "program": "The DFT code and BoltzTraP2 26.3.1", "known_error": "In our tests on 28 metals, its plasma frequencies missed the measured ones by 13% in the median and were mostly too high, most of all in the magnets Fe and FeSn, at 1.7 and 2.6 times the measured."}, "notes": ["BoltzTraP2 interpolated the bands from 560 irreducible k-points. The sums over the Fermi surface are at 300 K, without spin–orbit coupling. The plasma frequency is Drude's, unscreened. All electrons are taken to have one mean free path λ, which isn't calculated. Correlations that make electrons heavier are left out."], "structure": {"cell": {"a": 4.128, "b": 6.015, "c": 12.377}, "sites": [["Cu", "4g", 0, 0.2521, 0], ["Cu", "8l", 0, 0.2491, 0.3326], ["Zn", "2b", 0, 0.5, 0.5], ["Al", "2c", 0.5, 0.5, 0], ["Al", "4i", 0, 0, 0.1652], ["Al", "4j", 0.5, 0, 0.3333]], "relaxed_in": "r²SCAN", "starting_structure": "a calculated one from the Alexandria database"}, "values": {"plasma_frequency_eV": 6.48, "rms_fermi_velocity_1e5_m_per_s": 9.84, "resistivity_times_mean_free_path_1e-16_ohm_m2": 12.7, "lowest_plasma_frequency_eV": 6.17, "highest_plasma_frequency_eV": 6.96, "resistivity_times_mean_free_path_along_best_axis_1e-16_ohm_m2": 11.4, "resistivity_times_mean_free_path_along_worst_axis_1e-16_ohm_m2": 13.6}, "ground_state": {"method": "r²SCAN", "program": "dft", "energy_above_hull_meV_per_atom": 43, "magnetic_order": "none"}, "notes_on_the_results": {"notes": ["The plasma frequency is 6.96 eV along b, 6.28 along c and 6.17 along a, with a root mean square of 6.48. On their own k-mesh, these sums have 0.21 states per eV and atom at the Fermi level.", "The resistivity times λ is 11.4 × 10⁻¹⁶ Ω m² along b, 13.3 along c and 13.6 along a, with a harmonic mean of 12.7."]}, "run_times": {"this_property": ["r²SCAN single point with band energies, 5 runs (12 atoms, 320 k-points): from 10 s (bands at 93 k-points) to 27 s (bands at 560 k-points) on 16 vCPUs (AMD EPYC), summing to 87 s.", "BoltzTraP2, band interpolation and Boltzmann transport, 3 runs (12 atoms, 8 bands): from 12 s (560 irreducible k-points) to 15 s (249 irreducible k-points) on 4 vCPUs (AMD EPYC), summing to 40 s.", "Together these used 26 vCPU-minutes."]}}